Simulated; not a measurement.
{"formula": "Sn2Se3", "space_group": "Cc", "property": "lattice thermal conductivity", "of": {"temperature_K": 600}, "method": {"name": "the phonons' Boltzmann equation with three-phonon, four-phonon and isotope scattering, and wave-like tunnelling between branches, on forces from r²SCAN+rVV10", "program": "The DFT code, phono3py 4.13 and FourPhonon 1.3, with our own scripts for the force constants", "known_error": "In our tests near 300 K, some in PBEsol, crystals that were too anharmonic for this method or had imaginary modes came out at 0.3 to 4 times the measured value."}, "notes": ["An element's sites are numbered in the order in which the structure lists them.", "Wavevectors q are in the reciprocal axes of the conventional cell. After ≡ comes the shortest equivalent one.", "The values leave out spin–orbit coupling."], "caution": "Some of these results are doubtful; see the notes after them.", "structure": {"cell": {"a": 7.403, "b": 11.438, "c": 7.873, "beta": 109.79}, "sites": [["Sn", "4a", 0, 0.0203, 0], ["Sn", "4a", 0.0562, 0.3924, 0.0997], ["Se", "4a", 0.2369, -0.026, 0.3203], ["Se", "4a", 0.2689, 0.3539, 0.8898], ["Se", "4a", 0.3139, 0.2902, 0.4459]], "relaxed_in": "r²SCAN+rVV10", "starting_structure": "a calculated one from the Alexandria database"}, "values": {"conductivity_W_per_m_K": null}, "ground_state": {"method": "r²SCAN+rVV10", "program": "dft", "energy_above_hull_meV_per_atom": 125, "magnetic_order": "none"}, "notes_on_the_results": {"notes": ["The conductivity isn't settled, since at 600 K the calculated widths of its phonons are on average 9.1% of their frequencies, and we trust this perturbation theory only up to 8%. The fitted force constants give no imaginary phonon.", "The solution itself came to 0.38 W/(m K), as a mean over directions. That and the figures below may be far off, and count as no values. In our tests, crystals that were too anharmonic mostly came out at 0.4 to 0.9 times their measured conductivities, but CuI at 4 times. The force constants were fitted to the forces in 142 randomly displaced supercells, with Born charges found by perturbation theory with r²SCAN.", "By direction, the solution came to 0.39 W/(m K) along a, 0.26 along b and 0.49 along c.", "The heat capacity is 1.31 MJ/(m³ K). In displacements as large as classical thermal motion's, the cubic forces are 29% of the harmonic ones. The strongest bonds set that figure, which says little of a loosely held atom. Over all the modes, most of which carry little heat, the phonons' widths are on average 9.1% of their frequencies. Four-phonon collisions make 24% of the scattering of those that carry the heat.", "Half of the heat is carried by phonons below 23 cm⁻¹, and nine tenths below 75, in a spectrum that reaches 252 and whose widest gap runs from 120 to 145. Half is carried by free paths of over 3.1 nm, in modes that hold 1.6% of the heat capacity. Half is carried by phonons that are faster than 1.3 km/s, and half by those that live longer than 2.3 ps. These medians follow whichever modes still carry the heat, so more scattering can raise them.", "By frequency, in steps of 20 cm⁻¹ from zero, the shares of the heat are 46, 30, 11, 5, 2, 1, 0, 1 and 1%, with 4% above 180. By branch, counted from the lowest at each wavevector, the first 6 carry 26, 26, 21, 5, 4 and 2%, and the other 24 together 17%.", "These are the 8 modes with the largest shares of the heat on this mesh of 810 wavevectors, each with its number of equivalent wavevectors, its frequency, speed and lifetime, and their joint share: branch 3 at q = (1/9, 1/5, −1/9), ×4, 20 cm⁻¹, 2.7 km/s, 6.4 ps, 2.1%; branch 1 at q = (0, 0, 1/9), ×2, 5 cm⁻¹, 1.3 km/s, 43 ps, 1.9%; branch 3 at q = (1/9, 0, 0), ×2, 13 cm⁻¹, 2.6 km/s, 11 ps, 1.9%; branch 3 at q = (1/9, 0, −1/9), ×2, 20 cm⁻¹, 3.1 km/s, 6.9 ps, 1.7%; branch 2 at q = (0, 0, 1/9), ×2, 9 cm⁻¹, 2.0 km/s, 17 ps, 1.7%; branch 2 at q = (1/9, 0, 0), ×2, 10 cm⁻¹, 2.1 km/s, 14 ps, 1.6%; branch 2 at q = (1/9, 1/5, 0), ×4, 12 cm⁻¹, 1.7 km/s, 12 ps, 1.5%; branch 3 at q = (0, 1/5, 1/9), ×4, 19 cm⁻¹, 2.3 km/s, 5.7 ps, 1.5%. The modes nearest Γ also stand for the longer waves that the mesh misses, so their shares, and those of the lowest frequencies, depend on the mesh. The four-phonon rates are sampled at random, so the lifetime and share of a mode that is scattered mostly that way can be far off.", "It would be 20% higher without four-phonon scattering, the same with one isotope of each element, and 1% lower by relaxation times, which treat every collision as resisting the flow. Tunnelling between modes gives 42% of it, or 0.16 W/(m K), which is left out of the shares of the heat above. Our own correction for the longest sound waves, which phono3py's mesh samples poorly, gives 7% of the conductivity. In grains of 100 nm, whose walls scatter every phonon, it is 0.36 W/(m K), or 95% as much. That includes 0.16 W/(m K) of tunnelling, which was calculated again with the walls' scattering added to the modes' widths. Of the heat in those grains, tunnelling aside, half is carried below 25 cm⁻¹ and nine tenths below 79, and the lowest three branches carry 70%. With tunnelling, the conductivity within such a grain is 0.37 W/(m K) along a, 0.25 along b and 0.47 along c. Tunnelling isn't calculated again for the mean values without four-phonon scattering and with one isotope of each element, but is held at 0.16 W/(m K).", "By the fitted force constants, the lowest optical mode at Γ is 33 cm⁻¹, moving the atoms mostly along b, with 55% of its kinetic energy on Se (33% on Se2 and 15% on Se3) and 45% on Sn (27% on Sn1 and 18% on Sn2); and the lowest mode of the waves that double the cell, at the zone-boundary point q = (1, 0, 0) ≡ (0, 1, 0), is 13 cm⁻¹, with 58% of its kinetic energy on Sn (29% on Sn2 and 29% on Sn1) and 42% on Se (16% on Se1 and 15% on Se2). Under 40 cm⁻¹ the fit can be off by tens of cm⁻¹, and can hide a weak instability. A mode can be low because its atoms are heavy, so these shares needn't show which atom is held most loosely.", "At 600 K its phonons are strongly damped. Heat then also shifts their frequencies, which is left out, and can change the value by a third or more.", "In its harmonic spectrum, by frozen waves, a mode at Γ or on the zone's boundary is too soft, beside the calculation's noise, to be sure of its frequency or that it's real.", "The remaining notes are on the crystal's structure and ground state.", "The crystal's relaxation moved far from the starting structure.", "The crystal's strongest bonds, judged by their lengths, formed chains before its relaxation, and now form a three-dimensional network.", "Another structure of this formula, one built by analogy with a form of Sn₂S₃, in space group Pnma, lies 119 meV per atom below the crystal.", "At its size, the gap in r²SCAN+rVV10 is typically 20 to 40% too narrow, by our tests, and can be under half the real one."]}, "run_times": {"this_property": ["Drawing of randomly displaced supercells: 1 s on 4 vCPUs (AMD EPYC).", "r²SCAN+rVV10 single point, 136 runs: from 9 s (30 atoms, 9 k-points) to 47 s (40 atoms, 9 k-points) on 16 vCPUs (Intel Xeon), summing to 46 min.", "r²SCAN+rVV10 single point, 10 runs (30 atoms, 6 k-points): 24 to 40 s each on 4 vCPUs (Intel Xeon), summing to 5.2 min.", "r²SCAN DFPT permittivity and Born charges with their ground state (10 atoms, 84 k-points, further k-points of its own for the field's response): 84 s on 16 vCPUs (Intel Xeon).", "phono3py and FourPhonon, phonon Boltzmann transport with three-phonon scattering and randomly sampled four-phonon processes, after a fit of force constants to given forces (10 atoms, 810 three-phonon q-points): 5.0 min on 16 vCPUs (AMD EPYC).", "Together these used 14 vCPU-hours."]}}